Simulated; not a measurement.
{"material": "amorphous SiO₂/largely crystalline HfO₂ with an oxide layer of 75% Ca and 25% Sr", "family": "dipole layers between amorphous silica and largely crystalline hafnia", "design": {"dopant": "Sr", "codopant": "Ca", "share": 75}, "added_cations_1e14_per_cm2": {"Ca": 5.44, "Sr": 1.81}, "method": "Learned potentials made this structure. NEP89 quenched the two films, and PET-MAD relaxed them, and then, with every mass set to 25 u, melted the middle of the stack at 5000 K, held it at 3200 K for 4.5 ps, cooled it to 1400 K in 9 ps and then to 100 K, and relaxed it. r²SCAN at 500 eV (PAW, Γ point, dipole correction) then relaxed it for up to 12 steps, towards 0.12 eV/Å. Atoms tagged 0 stayed where the potentials put them, and those tagged 2 moved as one body. The undoped stacks' and crystalline oxides' values were calculated beforehand in the DFT code, with the same PAW files. A threshold shift is the vacuum step of a blank, which is the same stack with a layer of HfO₂, less this stack's.", "check_against_measurements": "This method missed its check: for six elements, differences between mean shifts were 0.32 V off, where 0.25 was allowed and predicting no change gives 0.44. That supports a large change's direction, and not its size. The other quantities are unchecked. No measured shift was compared for Ca. Measured with Sr alone, in other stacks: the most negative of five caps of unknown dose (Kirsch et al., Applied Physics Letters, 2008), whose shifts were 0.25 to 0.6 V in size (Sivasubramani et al., VLSI Symposium 2007).", "limits": "There is no silicon channel, gate metal or fixed charge, and the layer was put at the interface by hand. The potentials have no explicit long-range electrostatics. PET-MAD's energies favour large dipoles more than r²SCAN's do, so it probably exaggerates differences between layers. The slab's free faces can set its gap. The melt's height is fixed by an assumed volume for each oxide, which the added thickness mostly repeats.", "note": "This is one small glass. Its step scatters from glass to glass by 0.6 to 1.2 V, depending on the layer, so only the mean of many is a prediction. A state's shares are as the DFT code divides it among the atoms, and another division would give other shares.", "zero_of_the_shifts": "The blank only adds HfO₂ to HfO₂, which should shift nothing, yet its vacuum step lies 0.26 ± 0.05 V from that of the stack with no layer, for an unknown cause. So the zero of these shifts is unsure by about that much, and those from the blank were mostly more negative than the measured ones.", "threshold_shift_of_all_cells_V": {"mean": -0.994, "standard_error": 0.088, "cells": 128, "mean_from_the_stack_with_no_layer": -0.729}, "r2SCAN": {"vacuum_step_hafnia_less_silica_eV": -0.881, "slab_gap_eV": 4.06, "highest_filled_state_shares": {"O": 0.94, "Si": 0.04, "Hf": 0.0, "Ca": 0.0, "Sr": 0.02}, "lowest_empty_state_shares": {"O": 0.58, "Si": 0.02, "Hf": 0.23, "Ca": 0.11, "Sr": 0.05}, "threshold_shift_V": -0.712, "largest_force_left_eV_per_angstrom": 0.115, "dopants": {"Ca": {"effective_coordination_number": 4.88, "oxygen_bond_angstrom": 2.331, "share_of_its_oxygens_on_Si": 0.26, "share_of_its_oxygens_on_Hf": 0.74}, "Sr": {"effective_coordination_number": 4.59, "oxygen_bond_angstrom": 2.445, "share_of_its_oxygens_on_Si": 0.44, "share_of_its_oxygens_on_Hf": 0.56}}, "Si_O_Si_bridges": 45, "oxygens_on_one_Si": 6, "O_O_bonds": 0}, "structure_from_the_learned_potentials": {"cell_angstrom": [10.5, 10.5, 29.0], "elements": "O O O Si O O Si O O Si Si Si O O Si Si O Si O Si O Si Si Si O O Si O Si O O O Si Si O O Si O O Si O O Si O O O O O O O O O O Si O Si Si O O Si O O O O O O O O Si O O O O O O O Hf Hf Hf Hf Hf Hf O Hf O Hf O O O O Hf O Hf O O O Hf O O Hf O O O O O O Hf Hf O O O O Hf Hf O O O O O O O O O O Hf O O O O O Hf Hf Hf Hf O Hf O Hf O O O O O Hf O Ca O O Ca Ca O Ca O O Ca Sr Sr Ca O O", "tags": "1001000010000011101111011111001000101000010000101111001100011000011101012112222121111112122211222211221111112121212121112122212122112222121212211111111111111111", "positions_angstrom": [[0.08, 2.38, 12.158], [1.394, 6.51, 7.549], [8.62, 4.161, 5.292], [0.606, 6.784, 11.254], [8.257, 10.079, 8.832], [5.277, 7.773, 5.764], [3.845, 8.242, 6.332], [9.301, 0.424, 6.73], [4.875, 8.413, 10.178], [4.896, 7.31, 9.042], [1.675, 0.043, 8.918], [8.517, 4.153, 8.42], [9.757, 8.275, 7.463], [2.667, 0.768, 7.881], [9.018, 2.221, 12.28], [7.542, 0.764, 9.866], [5.485, 2.555, 12.501], [6.628, 7.547, 6.618], [4.39, 5.965, 9.799], [2.779, 0.145, 11.925], [4.17, 2.271, 10.112], [6.278, 6.909, 12.795], [4.367, 3.67, 6.335], [5.482, 9.325, 11.31], [10.417, 8.966, 14.769], [6.398, 6.856, 14.376], [8.543, 5.09, 11.408], [0.432, 8.024, 12.278], [2.022, 5.938, 6.167], [6.277, 7.185, 8.185], [7.412, 6.143, 11.934], [3.202, 4.806, 6.2], [3.911, 0.792, 6.87], [8.727, 9.536, 7.381], [6.696, 2.114, 9.389], [3.847, 7.892, 7.936], [1.068, 8.663, 13.641], [3.892, 2.138, 5.912], [4.679, 3.568, 7.924], [0.535, 7.675, 8.27], [0.061, 2.708, 6.461], [4.714, 6.41, 12.403], [7.195, 4.681, 5.962], [7.486, 8.92, 6.55], [1.434, 8.998, 8.514], [0.747, 5.16, 5.45], [8.467, 1.706, 13.732], [3.81, 9.864, 6.089], [0.144, 7.148, 9.748], [8.521, 1.215, 11.055], [6.376, 10.466, 10.691], [2.995, 1.711, 12.3], [7.202, 4.192, 7.5], [10.064, 4.243, 6.112], [8.294, 3.708, 12.155], [3.691, 5.752, 11.263], [5.148, 2.332, 8.853], [7.341, 6.294, 5.901], [0.371, 0.977, 8.716], [4.173, 2.727, 11.685], [2.211, 10.475, 10.442], [2.702, 7.331, 5.577], [9.688, 4.899, 7.563], [8.979, 2.593, 8.537], [5.714, 4.137, 5.484], [2.202, 6.398, 11.299], [3.511, 4.218, 11.665], [8.327, 4.903, 9.814], [9.943, 1.676, 7.585], [6.382, 8.497, 12.358], [5.21, 1.019, 7.866], [4.246, 9.963, 12.151], [9.965, 0.846, 23.708], [1.229, 4.628, 18.283], [10.165, 1.992, 19.164], [1.216, 3.24, 21.692], [2.969, 4.657, 22.173], [1.216, 1.994, 23.28], [8.222, 7.239, 23.283], [1.419, 4.226, 16.259], [6.468, 4.658, 22.173], [8.239, 2.761, 19.416], [3.024, 9.796, 20.042], [9.738, 5.609, 18.349], [10.321, 7.432, 18.956], [1.193, 8.83, 19.56], [6.018, 4.61, 16.235], [8.227, 8.488, 21.701], [8.125, 9.479, 17.625], [1.218, 5.767, 21.893], [9.969, 9.903, 22.186], [1.22, 8.489, 21.7], [1.29, 3.085, 19.655], [6.476, 4.316, 19.907], [9.972, 8.535, 23.662], [2.967, 8.537, 23.656], [8.217, 1.992, 23.278], [2.966, 3.29, 23.648], [7.888, 1.73, 17.513], [6.434, 5.292, 18.116], [9.966, 3.288, 23.653], [4.717, 0.519, 21.889], [7.89, 6.738, 18.477], [10.447, 3.022, 15.736], [6.508, 9.223, 20.008], [2.717, 6.049, 16.677], [4.641, 8.582, 19.476], [4.512, 3.168, 16.287], [4.719, 5.771, 21.885], [5.816, 1.903, 15.498], [6.465, 3.288, 23.644], [2.913, 4.509, 20.152], [2.966, 9.905, 22.182], [6.414, 0.379, 17.046], [2.972, 6.094, 23.701], [4.549, 4.192, 18.173], [8.22, 0.515, 21.894], [9.89, 4.433, 20.053], [3.082, 4.048, 14.986], [2.939, 1.974, 19.71], [2.967, 0.849, 23.704], [5.057, 6.736, 18.638], [1.215, 0.517, 21.895], [4.715, 3.245, 21.69], [6.467, 9.906, 22.182], [2.697, 7.444, 19.361], [6.469, 6.095, 23.7], [8.246, 4.231, 17.913], [8.223, 3.24, 21.692], [8.22, 5.768, 21.889], [8.328, 8.581, 19.368], [4.867, 2.731, 19.654], [4.716, 1.995, 23.274], [4.72, 7.241, 23.279], [9.968, 6.093, 23.706], [9.969, 4.655, 22.178], [4.877, 9.607, 17.813], [1.219, 7.24, 23.284], [4.934, 1.75, 17.805], [6.47, 8.537, 23.653], [1.3, 9.62, 17.738], [4.718, 8.493, 21.697], [6.465, 0.848, 23.702], [3.187, 5.726, 18.585], [1.766, 10.103, 13.092], [1.153, 7.73, 16.37], [6.736, 9.96, 15.354], [10.052, 5.639, 11.719], [6.39, 0.858, 13.573], [3.061, 0.55, 17.981], [2.446, 2.564, 16.948], [8.019, 3.186, 15.595], [2.206, 7.746, 14.335], [6.58, 1.737, 19.888], [8.037, 8.288, 15.374], [9.999, 0.691, 17.1], [1.244, 1.976, 13.962], [3.975, 6.278, 14.753], [9.902, 9.738, 20.051], [10.367, 5.814, 16.457]]}, "structure_after_r2SCAN": {"cell_angstrom": [10.5, 10.5, 29.0], "elements": "O O O Si O O Si O O Si Si Si O O Si Si O Si O Si O Si Si Si O O Si O Si O O O Si Si O O Si O O Si O O Si O O O O O O O O O O Si O Si Si O O Si O O O O O O O O Si O O O O O O O Hf Hf Hf Hf Hf Hf O Hf O Hf O O O O Hf O Hf O O O Hf O O Hf O O O O O O Hf Hf O O O O Hf Hf O O O O O O O O O O Hf O O O O O Hf Hf Hf Hf O Hf O Hf O O O O O Hf O Ca O O Ca Ca O Ca O O Ca Sr Sr Ca O O", "tags": "1001000010000011101111011111001000101000010000101111001100011000011101012112222121111112122211222211221111112121212121112122212122112222121212211111111111111111", "positions_angstrom": [[0.146, 2.554, 11.899], [1.394, 6.51, 7.549], [8.62, 4.161, 5.292], [0.618, 6.742, 11.24], [8.257, 10.079, 8.832], [5.277, 7.773, 5.764], [3.845, 8.242, 6.332], [9.301, 0.424, 6.73], [4.9, 8.433, 10.154], [4.896, 7.31, 9.042], [1.675, 0.043, 8.918], [8.517, 4.153, 8.42], [9.757, 8.275, 7.463], [2.667, 0.768, 7.881], [9.11, 2.303, 12.132], [7.545, 0.775, 9.839], [5.486, 2.431, 12.523], [6.628, 7.547, 6.618], [4.4, 5.966, 9.799], [2.804, 0.147, 11.909], [4.191, 2.25, 10.13], [6.297, 6.942, 12.765], [4.367, 3.67, 6.335], [5.497, 9.344, 11.289], [10.496, 8.951, 14.746], [6.444, 6.88, 14.341], [8.529, 5.107, 11.384], [0.452, 7.979, 12.265], [2.022, 5.938, 6.167], [6.277, 7.185, 8.185], [7.407, 6.17, 11.886], [3.202, 4.806, 6.2], [3.911, 0.792, 6.87], [8.727, 9.536, 7.381], [6.702, 2.128, 9.372], [3.847, 7.892, 7.936], [1.122, 8.61, 13.611], [3.892, 2.138, 5.912], [4.679, 3.568, 7.924], [0.535, 7.675, 8.27], [0.061, 2.708, 6.461], [4.73, 6.457, 12.377], [7.195, 4.681, 5.962], [7.486, 8.92, 6.55], [1.434, 8.998, 8.514], [0.747, 5.16, 5.45], [8.786, 1.718, 13.633], [3.81, 9.864, 6.089], [0.154, 7.131, 9.741], [8.537, 1.225, 11.018], [6.393, 10.488, 10.682], [2.954, 1.71, 12.322], [7.202, 4.192, 7.5], [10.064, 4.243, 6.112], [8.25, 3.713, 12.106], [3.714, 5.736, 11.269], [5.148, 2.332, 8.853], [7.341, 6.294, 5.901], [0.371, 0.977, 8.716], [4.178, 2.683, 11.72], [2.227, 10.48, 10.43], [2.702, 7.331, 5.577], [9.688, 4.899, 7.563], [8.979, 2.593, 8.537], [5.714, 4.137, 5.484], [2.202, 6.328, 11.284], [3.609, 4.206, 11.691], [8.316, 4.924, 9.792], [9.943, 1.676, 7.585], [6.411, 8.524, 12.329], [5.21, 1.019, 7.866], [4.261, 9.968, 12.122], [10.172, 0.735, 23.62], [1.465, 4.464, 18.151], [10.345, 1.896, 19.13], [1.423, 3.129, 21.604], [3.175, 4.546, 22.086], [1.423, 1.883, 23.192], [8.428, 7.128, 23.195], [1.68, 4.112, 16.123], [6.675, 4.547, 22.085], [8.418, 2.674, 19.354], [3.236, 9.719, 19.941], [9.969, 5.495, 18.23], [10.584, 7.34, 18.75], [1.424, 8.728, 19.47], [6.3, 4.565, 16.171], [8.434, 8.377, 21.613], [8.304, 9.394, 17.558], [1.424, 5.656, 21.805], [10.176, 9.792, 22.098], [1.426, 8.378, 21.612], [1.466, 2.994, 19.588], [6.657, 4.232, 19.825], [10.179, 8.424, 23.575], [3.174, 8.426, 23.568], [8.424, 1.881, 23.19], [3.172, 3.178, 23.56], [8.115, 1.648, 17.465], [6.642, 5.23, 18.046], [10.173, 3.177, 23.566], [4.923, 0.408, 21.802], [8.123, 6.646, 18.398], [10.639, 2.931, 15.723], [6.722, 9.126, 19.93], [2.835, 6.044, 16.639], [4.849, 8.505, 19.386], [4.772, 3.122, 16.141], [4.926, 5.66, 21.797], [6.145, 1.885, 15.418], [6.672, 3.177, 23.556], [3.13, 4.404, 20.06], [3.172, 9.794, 22.094], [6.63, 0.342, 16.967], [3.179, 5.983, 23.614], [4.739, 4.132, 18.041], [8.426, 0.404, 21.806], [10.136, 4.363, 19.966], [3.395, 4.144, 14.922], [3.112, 1.892, 19.523], [3.174, 0.738, 23.616], [5.256, 6.668, 18.531], [1.422, 0.406, 21.807], [4.921, 3.134, 21.602], [6.674, 9.795, 22.094], [2.93, 7.341, 19.353], [6.676, 5.984, 23.613], [8.45, 4.143, 17.858], [8.43, 3.128, 21.604], [8.427, 5.657, 21.802], [8.529, 8.477, 19.287], [5.036, 2.669, 19.54], [4.922, 1.884, 23.186], [4.927, 7.13, 23.192], [10.175, 5.982, 23.618], [10.176, 4.544, 22.09], [5.112, 9.54, 17.732], [1.426, 7.129, 23.196], [5.151, 1.699, 17.682], [6.677, 8.426, 23.566], [1.531, 9.532, 17.653], [4.925, 8.382, 21.61], [6.672, 0.737, 23.614], [3.383, 5.651, 18.5], [1.794, 10.04, 13.038], [1.227, 7.645, 16.332], [6.958, 9.934, 15.263], [10.037, 5.626, 11.713], [6.674, 0.842, 13.496], [3.279, 0.47, 17.804], [2.724, 2.424, 16.65], [8.256, 3.164, 15.603], [2.269, 7.707, 14.283], [6.747, 1.662, 19.787], [8.156, 8.21, 15.375], [10.199, 0.564, 17.096], [0.932, 1.733, 13.836], [4.093, 6.321, 14.749], [10.114, 9.606, 19.958], [10.544, 5.676, 16.338]]}, "run_times": ["melt and quench of 2 cells with the learned potential PET-MAD, 64 runs (160 atoms): 1,913 to 5,039 s each on 4 vCPUs (AMD EPYC, Intel Xeon).", "r²SCAN relaxation, 128 runs (160 atoms): 140 to 830 s each on 16 vCPUs (AMD EPYC, Intel Xeon).", "HSE06 single point, 4 runs (160 atoms): 437 to 638 s each on 16 vCPUs (AMD EPYC)."]}